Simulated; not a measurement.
{"material": "amorphous SiO₂/largely crystalline HfO₂ with an oxide layer of 50% Bi and 50% Ge", "family": "dipole layers between amorphous silica and largely crystalline hafnia", "design": {"dopant": "Ge", "codopant": "Bi", "share": 50}, "added_cations_1e14_per_cm2": {"Bi": 3.63, "Ge": 3.63}, "method": "Learned potentials made this structure. NEP89 quenched the two films, and PET-MAD relaxed them, and then, with every mass set to 25 u, melted the middle of the stack at 5000 K, held it at 3200 K for 4.5 ps, cooled it to 1400 K in 9 ps and then to 100 K, and relaxed it. r²SCAN at 500 eV (PAW, Γ point, dipole correction) then relaxed it for up to 12 steps, towards 0.12 eV/Å. Atoms tagged 0 stayed where the potentials put them, and those tagged 2 moved as one body. The undoped stacks' and crystalline oxides' values were calculated beforehand in the DFT code, with the same PAW files. A threshold shift is the vacuum step of a blank, which is the same stack with a layer of HfO₂, less this stack's.", "check_against_measurements": "This method missed its check: for six elements, differences between mean shifts were 0.32 V off, where 0.25 was allowed and predicting no change gives 0.44. That supports a large change's direction, and not its size. The other quantities are unchecked. No measured shift was compared for Bi. No measured shift was compared for Ge.", "limits": "There is no silicon channel, gate metal or fixed charge, and the layer was put at the interface by hand. The potentials have no explicit long-range electrostatics. PET-MAD's energies favour large dipoles more than r²SCAN's do, so it probably exaggerates differences between layers. The slab's free faces can set its gap. The melt's height is fixed by an assumed volume for each oxide, which the added thickness mostly repeats.", "note": "This is one small glass. Its step scatters from glass to glass by 0.6 to 1.2 V, depending on the layer, so only the mean of many is a prediction. A state's shares are as the DFT code divides it among the atoms, and another division would give other shares.", "zero_of_the_shifts": "The blank only adds HfO₂ to HfO₂, which should shift nothing, yet its vacuum step lies 0.26 ± 0.05 V from that of the stack with no layer, for an unknown cause. So the zero of these shifts is unsure by about that much, and those from the blank were mostly more negative than the measured ones.", "threshold_shift_of_all_cells_V": {"mean": -0.493, "standard_error": 0.067, "cells": 128, "mean_from_the_stack_with_no_layer": -0.228}, "r2SCAN": {"vacuum_step_hafnia_less_silica_eV": -2.992, "slab_gap_eV": 1.605, "highest_filled_state_shares": {"O": 0.95, "Si": 0.05, "Hf": 0.0, "Bi": 0.0, "Ge": 0.0}, "lowest_empty_state_shares": {"O": 0.37, "Si": 0.02, "Hf": 0.01, "Bi": 0.6, "Ge": 0.0}, "threshold_shift_V": 0.989, "largest_force_left_eV_per_angstrom": 0.069, "dopants": {"Bi": {"effective_coordination_number": 4.03, "oxygen_bond_angstrom": 2.222, "share_of_its_oxygens_on_Si": 0.29, "share_of_its_oxygens_on_Hf": 0.76}, "Ge": {"effective_coordination_number": 4.19, "oxygen_bond_angstrom": 1.785, "share_of_its_oxygens_on_Si": 0.23, "share_of_its_oxygens_on_Hf": 0.54}}, "Si_O_Si_bridges": 43, "oxygens_on_one_Si": 11, "O_O_bonds": 0}, "structure_from_the_learned_potentials": {"cell_angstrom": [10.5, 10.5, 30.0], "elements": "O O Si O Si Si Si O O O O Si O O O O O O O Si O Si O Si O Si Si O O Si O Si O O O O O Si O O Si O Si Si O O Si O O O O Si Si O O O Si O Si O O O O O O O O Si O Si Si O Hf O O Hf O Hf O O Hf O Hf O O O O O Hf Hf O O Hf O O O O Hf O O Hf O O O O O O O Hf Hf O O O O Hf O Hf O Hf Hf O O Hf Hf Hf O O Hf O O Hf O Hf O O O O Hf O Hf O O O O O O Bi Ge O O O O Ge O O O Ge Bi O O Bi O O Ge Bi O", "tags": "0111000110110110100101010110110110111100010001011111101100011000100111012211111112222121122112112121121111221221212222211222112122222111221121211111111111111111111111", "positions_angstrom": [[1.367, 3.552, 9.182], [1.559, 4.803, 11.519], [5.451, 3.71, 10.358], [7.531, 4.37, 13.585], [2.68, 0.043, 7.387], [1.785, 3.06, 7.686], [7.221, 2.867, 6.071], [6.156, 10.218, 11.344], [1.554, 2.447, 16.611], [1.906, 1.447, 7.619], [6.695, 7.93, 15.184], [3.757, 8.838, 12.202], [5.672, 4.278, 8.774], [1.856, 0.511, 13.506], [5.331, 5.842, 13.894], [3.459, 10.0, 8.733], [3.218, 10.223, 11.477], [0.466, 3.497, 6.761], [2.461, 7.602, 8.713], [2.753, 1.074, 12.244], [6.526, 1.433, 5.67], [1.26, 9.47, 13.396], [8.234, 2.994, 7.423], [7.646, 9.887, 10.673], [9.153, 5.465, 6.693], [6.307, 5.126, 12.771], [8.056, 0.706, 12.991], [6.089, 9.77, 6.904], [8.54, 0.54, 11.452], [6.207, 9.217, 14.334], [8.081, 5.749, 9.012], [10.321, 8.629, 10.814], [3.734, 3.864, 10.19], [5.876, 3.805, 6.284], [3.504, 4.26, 15.722], [0.391, 7.129, 10.911], [5.259, 4.248, 11.958], [2.22, 3.645, 10.571], [10.291, 7.312, 8.007], [7.688, 7.738, 7.482], [4.943, 3.433, 7.595], [8.939, 8.112, 16.812], [8.811, 6.591, 7.814], [9.366, 3.856, 6.541], [3.839, 0.305, 6.24], [3.946, 8.006, 10.84], [5.399, 0.698, 6.636], [5.456, 2.043, 10.486], [9.482, 4.962, 11.135], [5.785, 10.422, 15.3], [5.032, 8.886, 13.236], [0.257, 5.735, 11.746], [7.989, 5.178, 10.544], [5.242, 8.067, 8.694], [7.183, 3.812, 10.565], [2.037, 2.217, 11.411], [3.756, 8.474, 9.265], [8.5, 3.417, 5.152], [6.584, 8.789, 8.071], [7.674, 9.714, 13.614], [0.027, 6.18, 13.302], [1.533, 9.385, 7.091], [3.312, 3.668, 7.384], [7.314, 9.8, 9.12], [8.91, 1.66, 13.984], [0.505, 9.265, 9.484], [5.182, 1.82, 7.826], [10.19, 8.35, 17.819], [7.155, 6.096, 11.728], [5.583, 1.217, 11.812], [1.046, 8.33, 8.27], [8.668, 8.599, 10.88], [8.494, 9.736, 23.314], [4.996, 0.672, 24.841], [1.156, 8.68, 17.252], [10.262, 8.386, 20.768], [1.47, 9.595, 21.14], [3.378, 8.412, 17.257], [5.881, 5.53, 16.654], [5.223, 1.439, 20.467], [10.1, 3.152, 20.719], [10.241, 5.604, 23.032], [1.49, 4.485, 23.318], [3.244, 0.348, 23.03], [3.242, 5.596, 23.023], [1.467, 7.057, 21.024], [10.244, 0.354, 23.022], [10.195, 4.866, 19.667], [7.209, 3.775, 17.371], [6.744, 7.072, 24.414], [1.492, 0.67, 24.842], [0.271, 9.484, 12.108], [5.302, 0.274, 18.811], [1.489, 3.113, 24.792], [9.898, 1.198, 17.112], [8.608, 7.141, 20.973], [4.989, 3.114, 24.796], [8.314, 5.68, 19.607], [3.242, 3.07, 22.836], [3.61, 7.016, 15.887], [6.655, 2.912, 20.65], [8.491, 5.924, 24.848], [4.922, 4.059, 21.193], [1.556, 4.21, 21.121], [6.708, 4.364, 19.254], [3.391, 9.815, 19.049], [10.242, 8.327, 22.835], [6.743, 8.325, 22.831], [7.013, 8.554, 20.674], [10.244, 7.074, 24.42], [4.993, 5.923, 24.837], [5.038, 9.097, 21.03], [10.244, 3.078, 22.834], [8.151, 5.654, 17.56], [3.244, 7.069, 24.411], [3.243, 8.322, 22.827], [10.244, 1.821, 24.416], [6.745, 0.353, 23.024], [6.744, 1.819, 24.42], [1.476, 5.737, 19.553], [9.894, 9.576, 18.903], [8.494, 0.671, 24.842], [1.493, 9.736, 23.313], [3.243, 1.819, 24.42], [6.901, 7.317, 17.14], [5.346, 8.698, 17.591], [8.492, 8.366, 24.788], [3.072, 8.482, 20.612], [4.992, 8.364, 24.785], [8.495, 3.112, 24.79], [4.992, 4.481, 23.317], [6.744, 5.6, 23.026], [8.493, 4.488, 23.32], [4.352, 1.556, 17.631], [7.174, 9.993, 19.202], [8.431, 1.841, 20.707], [1.495, 8.364, 24.786], [4.994, 9.735, 23.314], [6.864, 7.2, 19.195], [8.746, 0.944, 18.929], [1.495, 5.923, 24.844], [6.907, 1.879, 18.445], [6.738, 3.074, 22.839], [0.311, 1.686, 19.638], [2.934, 7.216, 18.957], [6.482, 2.794, 15.678], [9.329, 7.576, 14.338], [4.592, 5.667, 15.45], [6.701, 1.63, 12.951], [8.327, 4.302, 21.217], [4.26, 1.47, 12.776], [3.009, 10.136, 16.23], [7.828, 2.964, 14.546], [0.67, 4.678, 17.073], [9.026, 3.151, 18.344], [2.822, 4.326, 18.655], [10.205, 3.028, 16.964], [3.323, 2.824, 20.606], [8.914, 3.612, 15.847], [10.363, 7.156, 18.936], [1.501, 0.472, 17.823], [8.653, 9.629, 21.255], [0.317, 9.001, 14.618], [2.325, 4.021, 16.995], [4.236, 1.304, 15.53], [2.491, 8.428, 13.149]]}, "structure_after_r2SCAN": {"cell_angstrom": [10.5, 10.5, 30.0], "elements": "O O Si O Si Si Si O O O O Si O O O O O O O Si O Si O Si O Si Si O O Si O Si O O O O O Si O O Si O Si Si O O Si O O O O Si Si O O O Si O Si O O O O O O O O Si O Si Si O Hf O O Hf O Hf O O Hf O Hf O O O O O Hf Hf O O Hf O O O O Hf O O Hf O O O O O O O Hf Hf O O O O Hf O Hf O Hf Hf O O Hf Hf Hf O O Hf O O Hf O Hf O O O O Hf O Hf O O O O O O Bi Ge O O O O Ge O O O Ge Bi O O Bi O O Ge Bi O", "tags": "0111000110110110100101010110110110111100010001011111101100011000100111012211111112222121122112112121121111221221212222211222112122222111221121211111111111111111111111", "positions_angstrom": [[1.367, 3.552, 9.182], [1.518, 4.847, 11.522], [5.402, 3.824, 10.38], [7.582, 4.581, 13.558], [2.68, 0.043, 7.387], [1.785, 3.06, 7.686], [7.221, 2.867, 6.071], [6.196, 10.368, 11.327], [1.803, 2.856, 16.587], [1.906, 1.447, 7.619], [6.829, 8.218, 15.196], [3.855, 8.95, 12.202], [5.672, 4.278, 8.774], [1.862, 0.59, 13.476], [5.473, 6.132, 13.854], [3.459, 10.0, 8.733], [3.299, 10.328, 11.481], [0.466, 3.497, 6.761], [2.461, 7.602, 8.713], [2.81, 1.16, 12.263], [6.526, 1.433, 5.67], [1.343, 9.53, 13.391], [8.234, 2.994, 7.423], [7.672, 9.999, 10.655], [9.153, 5.465, 6.693], [6.342, 5.3, 12.73], [8.124, 0.924, 12.9], [6.089, 9.77, 6.904], [8.585, 0.695, 11.36], [6.324, 9.463, 14.286], [8.081, 5.749, 9.012], [10.316, 8.662, 10.818], [3.712, 4.077, 10.21], [5.876, 3.805, 6.284], [3.737, 4.656, 15.701], [0.32, 7.14, 10.874], [5.249, 4.401, 11.998], [2.219, 3.728, 10.564], [10.291, 7.312, 8.007], [7.688, 7.738, 7.482], [4.943, 3.433, 7.595], [9.135, 8.534, 16.894], [8.811, 6.591, 7.814], [9.366, 3.856, 6.541], [3.839, 0.305, 6.24], [3.973, 8.082, 10.856], [5.399, 0.698, 6.636], [5.321, 2.165, 10.517], [9.45, 4.958, 11.17], [5.913, 10.697, 15.214], [5.142, 9.039, 13.226], [0.219, 5.767, 11.732], [7.98, 5.21, 10.538], [5.242, 8.067, 8.694], [7.138, 3.869, 10.608], [2.121, 2.311, 11.426], [3.756, 8.474, 9.265], [8.5, 3.417, 5.152], [6.584, 8.789, 8.071], [7.775, 9.936, 13.551], [0.034, 6.265, 13.281], [1.533, 9.385, 7.091], [3.312, 3.668, 7.384], [7.314, 9.8, 9.12], [8.991, 1.892, 13.88], [0.505, 9.265, 9.484], [5.182, 1.82, 7.826], [10.445, 8.794, 17.812], [7.168, 6.216, 11.64], [5.598, 1.342, 11.818], [1.046, 8.33, 8.27], [8.675, 8.713, 10.926], [8.815, 10.214, 23.307], [5.317, 1.15, 24.834], [1.412, 9.135, 17.239], [10.568, 8.85, 20.758], [1.779, 10.066, 21.14], [3.66, 8.846, 17.262], [6.142, 5.874, 16.643], [5.498, 1.904, 20.497], [10.415, 3.606, 20.704], [10.562, 6.082, 23.026], [1.81, 4.963, 23.311], [3.565, 0.826, 23.022], [3.563, 6.073, 23.016], [1.768, 7.523, 21.052], [10.565, 0.831, 23.014], [10.516, 5.279, 19.59], [7.457, 4.162, 17.345], [7.065, 7.549, 24.408], [1.813, 1.148, 24.835], [0.317, 9.459, 12.133], [5.591, 0.699, 18.839], [1.81, 3.59, 24.785], [10.159, 1.577, 17.082], [8.938, 7.588, 20.931], [5.31, 3.592, 24.789], [8.633, 6.11, 19.56], [3.562, 3.548, 22.829], [3.902, 7.406, 15.951], [6.965, 3.356, 20.64], [8.812, 6.402, 24.841], [5.239, 4.55, 21.177], [1.869, 4.686, 21.124], [7.021, 4.784, 19.236], [3.656, 10.273, 19.062], [10.563, 8.805, 22.828], [7.064, 8.803, 22.824], [7.329, 8.988, 20.656], [10.564, 7.552, 24.413], [5.314, 6.4, 24.83], [5.354, 9.558, 21.002], [10.565, 3.555, 22.827], [8.424, 6.053, 17.516], [3.565, 7.547, 24.404], [3.564, 8.799, 22.82], [10.565, 2.298, 24.409], [7.066, 0.83, 23.017], [7.065, 2.296, 24.412], [1.768, 6.217, 19.569], [10.167, 10.004, 18.92], [8.815, 1.148, 24.835], [1.814, 10.213, 23.306], [3.564, 2.296, 24.413], [7.153, 7.717, 17.152], [5.615, 9.146, 17.626], [8.813, 8.844, 24.781], [3.374, 8.948, 20.612], [5.313, 8.841, 24.778], [8.816, 3.59, 24.783], [5.313, 4.958, 23.31], [7.065, 6.078, 23.019], [8.814, 4.965, 23.313], [4.641, 1.94, 17.634], [7.476, 10.423, 19.205], [8.731, 2.307, 20.693], [1.816, 8.842, 24.779], [5.315, 10.212, 23.306], [7.147, 7.606, 19.203], [9.047, 1.383, 18.92], [1.816, 6.401, 24.836], [7.176, 2.302, 18.478], [7.059, 3.551, 22.832], [0.585, 2.138, 19.634], [3.232, 7.676, 18.974], [6.701, 3.042, 15.714], [9.44, 7.676, 14.339], [4.839, 6.042, 15.454], [6.754, 1.821, 12.882], [8.649, 4.771, 21.2], [4.305, 1.537, 12.85], [3.263, 10.569, 16.24], [7.99, 3.21, 14.514], [0.832, 5.075, 16.863], [9.295, 3.567, 18.268], [3.0, 4.805, 18.573], [10.438, 3.4, 16.861], [3.646, 3.309, 20.597], [9.107, 3.918, 15.745], [10.682, 7.597, 18.924], [1.821, 0.904, 17.794], [8.96, 10.081, 21.254], [0.453, 9.042, 14.644], [2.498, 4.476, 16.917], [4.528, 1.725, 15.504], [2.61, 8.533, 13.174]]}, "run_times": ["melt and quench of 2 cells with the learned potential PET-MAD, 64 runs (166 atoms): 2,166 to 7,622 s each on 4 vCPUs (AMD EPYC, Intel Xeon).", "r²SCAN relaxation, 128 runs (166 atoms): 136 to 1,329 s each on 16 vCPUs (AMD EPYC, Intel Xeon).", "HSE06 single point, 4 runs (166 atoms): 404 to 640 s each on 16 vCPUs (AMD EPYC, Intel Xeon)."]}